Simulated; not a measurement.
{"material": "A free film of polar orthorhombic (Pca2₁) HfO2 with (111) faces, 5 layers of cations thick, in a 1×2 cell, at its crystal's own lattice, with 1 × (OH⁻ added on the polarisation's positive face and H⁺ added on its negative one) in the cell", "series": ["A free film of polar orthorhombic (Pca2₁) HfO2 with (111) faces, 5 layers of cations thick, in a 1×2 cell, at its crystal's own lattice. What changes is what cancels the polarisation's bound charge.", "A free film of a compound in the phase polar orthorhombic (Pca2₁) with (111) faces, 5 layers of cations thick, in a 1×2 cell, at its crystal's own lattice, with 1 × (OH⁻ added on the polarisation's positive face and H⁺ added on its negative one) in the cell. What changes is the compound.", "A free film of polar orthorhombic (Pca2₁) HfO2 with (111) faces, 5 layers of cations thick, in a 1×2 cell, at its crystal's own lattice, with n × (OH⁻ added on the polarisation's positive face and H⁺ added on its negative one) in the cell. What changes is the number n."], "method": "Plane-wave PAW DFT in VASP 6.6.1, with static nuclei and a 600 eV cutoff, on a neutral periodic film of Hf40O81H2 with 14 Å of vacuum and a dipole correction. It was cut from the crystal's r²SCAN+rVV10 structure (indexed on a cell of 5.225, 5.015 and 5.038 Å at 90.0°, 90.0° and 90.0°), with a face of 7.108 × 14.484 Å at 60.8°. Energies are on a 1×1 k-mesh that is shifted off Γ. Levels are on a 2×1 one with Γ, which can miss a band's edge, and so are HSE06's energies, as differences from r²SCAN+rVV10's. One-shot HSE06 is HSE06's energy and levels on r²SCAN+rVV10's orbitals, without self-consistency. There is no vibrational energy, substrate or electrode. The learned potential PET-MAD, with an electrostatic term of ours, relaxed 792 arrangements of a face on 1 cut of the crystal, with the inside held, and then 48 whole films. It also relaxed 1 start made from the forms that like films take at another thickness or strain, in a smaller cell or in a like compound. With steps from PET-MAD, r²SCAN+rVV10 relaxed 3 structures, and this is the lowest that keeps the phase. The others ended +0.00 and +0.07 eV from it. No larger cell was searched, and no other phase unless this film or a like one fell into it. Its cations were cut only as they can be in the face's smallest cell. Every atom was free, with no symmetry. The other functionals' values are single points on that structure and on its crystal's. By our own marks, a film keeps its phase if at most a twentieth of its middle layers' bonds break, as few are new, and as vectors they lie within 0.35 Å of the crystal's on average. A bond that moves by over 1.2 Å counts as broken.", "known_errors": ["We have no measured energy for this sort of ending.", "The crystals' ionisation energies in HSE06, one-shot or self-consistent, against 9 from photoemission on oxides and GaN: 7% off on average (our mark is 10%), and 3 are too large in size; the changes between them are 71% off (mark 50%), and 24 of 27 go the right way. This missed our marks.", "A search with twice the effort, from another seed, found a lower form, by over 0.02 J/m², in 3 of 34 films with an ending or moved ions that keep their phase. The largest gain was 0.09 J/m², or 8% of their mean surface energy.", "The records give the forms so found, but a film with no such start may have missed as much.", "With hydrogen on the faces, the levels depend on which of several nearly tied arrangements is lowest. In 33 of our first 94 watered films with several forms, those within 0.1 eV of each other differed by over 0.5 eV in the vacuum's step, and by up to 1.9 eV, or 30% of an ionisation energy.", "In PBEsol, Quantum ESPRESSO's energies for each area differ from VASP's by 1.1% on average, in 82 of our bare films.", "On average over the 348 of our bare HfO2 films that had both, one-shot HSE06 differs from self-consistent HSE06 by 0.3% in the energy for each area, +0.05 eV (+0.6%) in the ionisation energy and +0.13 eV (+2.5%) in the gap.", "Another code, our DFT code, with its own PAW files, puts the polar, antipolar and tetragonal crystals' r²SCAN+rVV10 energies over the monoclinic's within 2.1 meV per cation of VASP's, and within 3.5%."], "doubts": ["Some of these results are doubtful; see the notes after them."], "thickness_at_the_crystal's_density_nm": 1.47, "r²SCAN+rVV10_phase": "Of the 106 bonds that its middle has as cut, it has broken 0, and it has made 0 new. As vectors they lie 0.05 Å from the crystal's. The coordination there is 6.8. So it keeps its phase.", "energies": {"about": "The film's energy over that of its crystal and the gases, for the area of its two faces, so it's their mean. The cell takes up 1 H2O, as free molecules at 0 K.", "excess_energy_J_per_m2": {"r²SCAN+rVV10": 1.488, "r²SCAN": 1.245, "PBEsol": 1.178, "LDA": 1.388, "one-shot HSE06": 1.131, "spread_as_percent_of_the_main_value": 24}, "the_compound's_usual_phase": "monoclinic (P2₁/c)", "the_film's_energy_over_that_phase's_crystal_and_the_gases_meV_per_cation": {"r²SCAN+rVV10": 462.0, "r²SCAN": 410.9, "PBEsol": 390.2, "LDA": 437.8, "one-shot HSE06": 388.9}, "its_own_crystal's_part_of_that_meV_per_cation": {"r²SCAN+rVV10": 44.8, "r²SCAN": 61.7, "PBEsol": 60.0, "LDA": 48.6, "one-shot HSE06": 71.9}, "energy_of_the_change_from_the_bare_film_eV": {"for": "each pair of charges", "r²SCAN+rVV10": -3.082, "r²SCAN": -2.874, "PBEsol": -2.74, "LDA": -3.146, "one-shot HSE06": -2.534, "methods_agree_on_the_sign": "yes"}}, "r²SCAN+rVV10_stress": {"about": "The film's stress beyond its crystal's, as the mean of its two faces. It's positive where a face would shrink, and x is along the cell's first axis.", "excess_stress_N_per_m": {"xx": 4.48, "yy": 3.34, "xy": 0.09}}, "r²SCAN+rVV10_polarisation": {"the_crystal's_bound_charge_by_formal_charges": "1.82 e on each face of the cell (33 μC/cm²), positive on the bottom", "opposite_charge_of_the_moved_ions_e": 1, "cations'_mean_shift_against_the_anions_along_x_y_and_the_normal_A": {"in_the_crystal": [0.204, -0.114, -0.168], "in_the_film's_middle": [0.202, -0.11, -0.122]}, "about_that_shift": "The film's is the crystal's, plus the mean change in each middle cation's offset from the centre of the 8 anions that are its nearest in the unstrained crystal. ", "that_shift_in_the_middle_along_the_crystal's_as_percent_of_it": 90}, "levels_eV": {"the_top's_vacuum_over_the_bottom's": {"r²SCAN+rVV10": 0.91, "r²SCAN": 0.92, "PBEsol": 0.83, "LDA": 0.83}, "about_the_edges": "Against the vacuum beside each face. The film's own edges are its last filled and first empty levels, wherever in the film they lie. The crystal's edges are those of the bulk, placed by the mean potential at the middle layers' cations, so they leave out surface states and confinement.", "the_film's_own_edges": {"r²SCAN+rVV10": {"top": {"ionisation_energy": 6.71, "electron_affinity": 2.96}, "bottom": {"ionisation_energy": 5.8, "electron_affinity": 2.05}, "gap": 3.75}, "one-shot HSE06": {"top": {"ionisation_energy": 7.46, "electron_affinity": 2.47}, "bottom": {"ionisation_energy": 6.55, "electron_affinity": 1.55}, "gap": 4.99}}, "the_crystal's_edges": {"r²SCAN+rVV10": {"top": {"ionisation_energy": 7.53, "electron_affinity": 2.55}, "bottom": {"ionisation_energy": 6.62, "electron_affinity": 1.64}, "gap": 4.98}, "one-shot HSE06": {"top": {"ionisation_energy": 8.28, "electron_affinity": 2.05}, "bottom": {"ionisation_energy": 7.37, "electron_affinity": 1.14}, "gap": 6.23}}, "change_in_the_crystal's_ionisation_energy_from_the_bare_film_as_the_faces'_mean": {"r²SCAN+rVV10": -0.33, "one-shot HSE06": -0.32, "methods_agree_on_the_sign": "yes"}}, "r²SCAN+rVV10_structure": {"about": "Coordinations are Hoppe's effective ones, with their weighted bond lengths. An anion's charge is Bader's, with its hydrogens'. A face's anions are those down to 1.2 Å under its outer layer of cations.", "space_group_within_0.05_A": "P1", "its_cut_leaves_two_like_faces": false, "the_crystal": {"coordination": 6.8, "bond_A": 2.131, "bader_charge_e": 2.67, "anions": ["8 O on 3 cations at 2.10 Å, -1.32 e", "8 O on 4 cations at 2.17 Å, -1.34 e"]}, "layers_of_cations_from_the_top": {"coordination": [5.8, 6.8, 6.8, 6.7, 5.9], "bond_A": [2.109, 2.129, 2.129, 2.127, 2.124], "bader_charge_e": [2.64, 2.67, 2.67, 2.66, 2.64]}, "spacings_between_them_A": [2.933, 2.947, 2.944, 2.953], "their_changes_from_the_crystal's_percent": [-0.2, 0.3, 0.2, 0.5], "each_face's_anions_and_any_foreign_ones_inside": {"top": ["3 O on 2 cations at 1.99 Å, -1.26 e", "8 O on 3 cations at 2.13 Å, -1.33 e", "4 O on 4 cations at 2.18 Å, -1.33 e", "1 OH on 2 cations at 2.19 Å, -0.70 e"], "bottom": ["2 O on 2 cations at 2.01 Å, -1.28 e", "9 O on 3 cations at 2.16 Å, -1.33 e", "4 O on 4 cations at 2.18 Å, -1.34 e", "1 OH on 2 cations at 2.26 Å, -0.69 e"]}, "cell_A": [[7.108, 0.0, 0.0], [7.075, 12.638, 0.0], [0.0, 0.0, 29.9]], "fractional_positions": {"H": "0.2868 0.6487 0.7664; 0.3820 0.9126 0.2336", "O": "0.2422 0.6293 0.7393; 0.2508 0.1353 0.7351; 0.7316 0.4829 0.7275; 0.7406 0.9760 0.7269; 0.3070 0.4294 0.7209; 0.3059 0.9287 0.7204; 0.7898 0.1651 0.7191; 0.7865 0.6681 0.7188; 0.1414 0.8176 0.7030; 0.1333 0.3246 0.6999; 0.6656 0.3408 0.6778; 0.6649 0.8408 0.6764; 0.1263 0.5908 0.6664; 0.5052 0.6339 0.6647; 0.1193 0.0872 0.6641; 0.5112 0.1339 0.6641; 0.9265 0.9728 0.6383; 0.9264 0.4767 0.6382; 0.3964 0.3227 0.6285; 0.3946 0.8224 0.6278; 0.9853 0.7702 0.6244; 0.9868 0.2690 0.6243; 0.4676 0.4959 0.6207; 0.4659 0.9974 0.6200; 0.7990 0.6684 0.6021; 0.7992 0.1675 0.6008; 0.3254 0.6799 0.5783; 0.3275 0.1806 0.5782; 0.7886 0.4304 0.5689; 0.7891 0.9294 0.5680; 0.1736 0.4744 0.5658; 0.1716 0.9743 0.5653; 0.5833 0.3175 0.5395; 0.5815 0.8172 0.5394; 0.0503 0.6682 0.5300; 0.0530 0.1669 0.5292; 0.6456 0.6122 0.5262; 0.6458 0.1115 0.5256; 0.1286 0.3384 0.5223; 0.1274 0.8383 0.5215; 0.4587 0.0100 0.5040; 0.4591 0.5100 0.5033; 0.9878 0.5216 0.4805; 0.9870 0.0209 0.4798; 0.4466 0.7708 0.4696; 0.4471 0.2711 0.4696; 0.8315 0.3181 0.4674; 0.8248 0.8194 0.4662; 0.2380 0.6595 0.4408; 0.2474 0.1570 0.4400; 0.7092 0.5115 0.4325; 0.7076 0.0106 0.4313; 0.3077 0.4534 0.4278; 0.3103 0.9539 0.4277; 0.7894 0.1801 0.4236; 0.7884 0.6813 0.4233; 0.1164 0.8523 0.4076; 0.1193 0.3518 0.4064; 0.6496 0.3631 0.3821; 0.6483 0.8631 0.3786; 0.1034 0.6133 0.3706; 0.1047 0.1119 0.3702; 0.4919 0.6605 0.3679; 0.4934 0.1590 0.3666; 0.8955 0.5013 0.3443; 0.8898 0.0032 0.3433; 0.3487 0.8604 0.3377; 0.3680 0.3542 0.3345; 0.9703 0.2926 0.3319; 0.4448 0.5230 0.3276; 0.9752 0.7929 0.3274; 0.4417 0.0239 0.3232; 0.7736 0.6945 0.2983; 0.7500 0.2100 0.2945; 0.2967 0.2064 0.2785; 0.3091 0.6948 0.2780; 0.7668 0.4497 0.2745; 0.7665 0.9505 0.2720; 0.1407 0.5012 0.2716; 0.0788 0.0256 0.2716; 0.4345 0.8564 0.2554", "Hf": "0.9784 0.4956 0.7026; 0.9777 0.9960 0.7025; 0.4582 0.0156 0.6979; 0.9954 0.2264 0.6975; 0.9788 0.7357 0.6951; 0.4694 0.5063 0.6947; 0.4668 0.2725 0.6943; 0.4691 0.7733 0.6932; 0.6628 0.3355 0.6041; 0.6584 0.8387 0.6036; 0.6438 0.5824 0.6021; 0.6456 0.0807 0.6018; 0.1392 0.6064 0.5974; 0.1415 0.1062 0.5968; 0.1262 0.3518 0.5941; 0.1249 0.8524 0.5930; 0.3206 0.6773 0.5053; 0.3218 0.1769 0.5052; 0.3096 0.4214 0.5023; 0.3083 0.9220 0.5017; 0.7988 0.4502 0.4999; 0.7976 0.9496 0.4987; 0.7858 0.1938 0.4958; 0.7852 0.6951 0.4955; 0.9800 0.5197 0.4077; 0.9805 0.0177 0.4064; 0.9725 0.2623 0.4049; 0.9660 0.7658 0.4021; 0.4565 0.7927 0.4006; 0.4565 0.2903 0.4004; 0.4443 0.5382 0.3988; 0.4489 0.0350 0.3956; 0.6487 0.3641 0.3129; 0.6400 0.8623 0.3060; 0.6172 0.6048 0.3047; 0.1228 0.6296 0.3032; 0.1177 0.1352 0.3031; 0.6295 0.1013 0.3031; 0.1010 0.3856 0.2992; 0.1174 0.8852 0.2944"}}, "notes_on_the_results": {"doubts": ["By formal charges, the crystal's polarisation and any moved ions leave over 11 μC/cm² on each face. So its energy and stress include those of the field and the changed polarisation throughout it, and aren't its faces' own."]}, "run_times": ["a crystal's r²SCAN+rVV10 relaxation in VASP, with steps from PET-MAD (12 atoms): 430 s on 8 vCPUs (AMD EPYC).", "a search of the faces with the learned potential PET-MAD, 5 runs (60 to 123 atoms): 342 to 1,107 s each on 16 vCPUs (AMD EPYC, Intel Xeon).", "a film's r²SCAN+rVV10 relaxation in VASP, with steps from PET-MAD, 4 runs (123 atoms): 659 to 2,214 s each on 32 vCPUs (Intel Xeon).", "relaxations with the learned potential PET-MAD, 3 runs (60 to 123 atoms): 71 to 81 s each on 8 vCPUs (AMD EPYC, Intel Xeon).", "a film's single points in VASP, in r²SCAN+rVV10, r²SCAN, PBEsol and the LDA, with Bader's charges by critic2 (123 atoms): 2,593 s on 32 vCPUs (Intel Xeon).", "a film's one-shot HSE06 single point in VASP, after one in r²SCAN+rVV10 (123 atoms): 2,823 s on 32 vCPUs (Intel Xeon).", "a crystal's single points in VASP, in r²SCAN+rVV10, r²SCAN, PBEsol and the LDA, with Bader's charges by critic2, 3 runs (12 to 24 atoms): 207 to 483 s each on 8 vCPUs (AMD EPYC).", "a crystal's one-shot HSE06 single point in VASP, after one in r²SCAN+rVV10 (24 atoms): 348 s on 16 vCPUs (AMD EPYC).", "a crystal's one-shot HSE06 single point in VASP, after one in r²SCAN+rVV10, 3 runs (12 atoms): 124 to 188 s each on 8 vCPUs (AMD EPYC).", "a crystal's r²SCAN+rVV10 relaxation in VASP, with steps from PET-MAD (12 atoms): 473 s on 16 vCPUs (AMD EPYC).", "a crystal's single points in VASP, in r²SCAN+rVV10, r²SCAN, PBEsol and the LDA, with Bader's charges by critic2 (12 atoms): 176 s on 16 vCPUs (AMD EPYC).", "a film's r²SCAN+rVV10 relaxation in VASP, with steps from PET-MAD, 3 runs (60 atoms): 754 to 815 s each on 16 vCPUs (AMD EPYC).", "a film's single points in VASP, in r²SCAN+rVV10, r²SCAN, PBEsol and the LDA, with Bader's charges by critic2 (60 atoms): 958 s on 16 vCPUs (Intel Xeon).", "a film's one-shot HSE06 single point in VASP, after one in r²SCAN+rVV10 (60 atoms): 1,053 s on 16 vCPUs (AMD EPYC).", "a molecule's r²SCAN+rVV10 relaxation in VASP, and its single points in the other functionals (3 atoms): 457 s on 16 vCPUs (AMD EPYC)."]}